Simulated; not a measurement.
{"title": "H* + H* → H₂(g), at the two atoms of one dimer (Si–H and Si–H) on H-covered Si₀.₇₅Ge₀.₂₅(001)-2×1", "sort": "recombinative desorption", "process": "epitaxy on Si₀.₇₅Ge₀.₂₅ from the vapour, or its doping, pretreatment or contamination", "equation": "H* + H* → H₂(g)", "surface": "H-covered Si₀.₇₅Ge₀.₂₅(001)-2×1: rows of dimers, eight to a cell. Each dangling bond bears H. The site is the two atoms of one dimer (Si and Si), which each bear H. In the equation, * marks a group on the surface.", "series": [{"series": "recombinative desorption, as the crystal changes (reaction: H* + H* → H₂(g); face: (001)-2×1; cover of the other sites: H; site: the two atoms of one dimer)", "what_changes": "the crystal", "here": "Si₀.₇₅Ge₀.₂₅, at the two atoms of one dimer (Si–H and Si–H)"}, {"series": "recombinative desorption, as the strain changes (reaction: H* + H* → H₂(g); crystal: Si₀.₇₅Ge₀.₂₅; face: (001)-2×1; cover of the other sites: H; at the two atoms of one dimer (Si–H and Si–H))", "what_changes": "the strain", "here": "none"}, {"series": "recombinative desorption, as the cover of the other sites changes (reaction: H* + H* → H₂(g); crystal: Si₀.₇₅Ge₀.₂₅; face: (001)-2×1; at the two atoms of one dimer (Si–H and Si–H))", "what_changes": "the cover of the other sites", "here": "H"}, {"series": "recombinative desorption, as the reaction changes (crystal: Si₀.₇₅Ge₀.₂₅; face: (001)-2×1; cover of the other sites: H; site: the two atoms of one dimer)", "what_changes": "the reaction", "here": "H* + H* → H₂(g), at the two atoms of one dimer (Si–H and Si–H)"}, {"series": "recombinative desorption, as the site changes (reaction: H* + H* → H₂(g); crystal: Si₀.₇₅Ge₀.₂₅; face: (001)-2×1; cover of the other sites: H)", "what_changes": "the site", "here": "at the two atoms of one dimer (Si–H and Si–H)"}], "method": {"slab": "The slab has 7 atomic layers, and was built at the weighted mean of the r²SCAN+rVV10 lattice constants of Si and Ge. Its atoms are in one fixed random arrangement, apart from the site's, and other arrangements would give other values. Its lowest two layers are held, as is the underside's ending of H. The top's reconstruction and cover were chosen, and weren't tested against others. For this record DFT relaxed all but the 64 held atoms of the slab's 160 (Ge₂₇Si₈₅H₄₈), in a periodic cell of 15.53 by 15.53 Å at 90° (2.41 nm²) that is 25 Å high.", "dft": "Plane-wave PAW DFT in our DFT code, with a cutoff of 510 eV (around which the plane waves fade out), the single k-point (0.25, 0.25), Gaussian smearing of 0.02 eV and a dipole correction. Each gas is one molecule in a box, at the same cutoff. Structures were converged on r²SCAN+rVV10's own forces, to 0.03 eV/Å unless a doubt says otherwise, by our optimiser, in which a learned potential only chooses the next point. Each energy is then a single point with a search for lower electronic states, magnetic ones included. The values in HSE06-D3(BJ), rev-vdW-DF2, RPBE and ωB97M-V are such single points on r²SCAN+rVV10's structures, and not those methods' own minima or saddles. RPBE has no dispersion term, so can put a state that dispersion binds, as it does a large adsorbed molecule, far too high.", "search": "Paths were searched with the potential PET-MAD (PET-MAD-S 1.6, learned from r²SCAN without spin), with D3(BJ) added. From 3 choices of reacting atoms it relaxed 96 poses with the bonds half made, tried to climb from 3 of them to saddles, and drove the bonds from 10 other starts, and found 13 paths, repeats included. 3 of the lowest paths were then tried in DFT. The record gives one that runs downhill from the gas if there is one, and otherwise the lowest, preferring those without side reactions. Each saddle has a negative curvature in DFT, and was followed down on both sides. A lower path, or another reaction altogether, may exist.", "clusters": "A value “on a cluster” is the slab's in ωB97M-V, plus the named method's less ωB97M-V's on H14GeSi8, which is cut from each structure around the reacting atoms, with H on its 12 cut bonds. A gas is its own cluster. Those runs are our DFT code's, all-electron and scalar-relativistic, with the functionals in x2c-TZVPPall with added diffuse functions, and with no counterpoise correction. CCSD(T) is on restricted Hartree–Fock orbitals, with a frozen core and frozen natural orbitals, in x2c-TZVPPall, and MP2 adds the step to x2c-QZVPPall with diffuse functions, without extrapolating. Whatever the cluster leaves out, such as most of a molecule's binding by dispersion, stays the hybrid's. As a test of the cut, the change from r²SCAN+rVV10 to ωB97M-V in the barrier differs by 0.03 eV between cluster and slab, or 1% of that value.", "zero_point_terms": "They are harmonic, from the vibrations of 8 atoms at and around the reacting bonds, with all the others held. Each is for r²SCAN+rVV10's own states, and needn't suit a method whose value is between others."}, "known_errors": ["This sort of step missed our check against measurements. Against 6 measured barriers to the desorption of H₂ from Si, Ge and diamond, and of HCl and HBr from Ge, with zero-point terms added and the lowest of our mechanisms for each, r²SCAN+rVV10 was off by 0.33 eV on average (15% of their mean size), and too high in 4. On the same structures the error was 0.34 eV (15%) in HSE06-D3(BJ), 0.43 eV (19%) in rev-vdW-DF2, 0.49 eV (21%) in RPBE. Of 8 differences over 0.3 eV between those cases, r²SCAN+rVV10 had the right sign in 8, and was off by 0.63 eV (39%) on average. Most of the references rest on desorption peaks with an assumed prefactor, and are uncertain by about 15%. The largest misses, on diamond, are each for one mechanism. ", "In 94 random steps of this kind, a second search with two to four times the tries found a path more than 0.1 eV lower, or one with no barrier, in 6, where barriers averaged 1.0 eV. Six slower ones hadn't ended, and neither search can find a mechanism that wasn't among its routes.", "On our structures, mostly of non-metals, VASP's single points repeated 133 of r²SCAN+rVV10's barriers to 0.008 eV on average (1% of their mean size), and 159 reaction energies to 0.012 eV (1%). A finer k-mesh moved such values by under 0.01 eV on average (under 1%), and by 0.17 eV at most.", "Energies are electronic ones, extrapolated to no smearing, with no zero-point, thermal or entropy terms and no spin–orbit coupling. They hold for this slab and coverage, and the slab's size wasn't varied for this case."], "reacting_bonds": {"site_and_mechanism": "the two groups join and leave", "bonds_to_form": ["H159–H160"], "bonds_to_break": ["Si11–H159", "Si12–H160"], "pairs_that_the_search_drew_together": ["Si11–H160"]}, "outcome": "One saddle was found on the path.", "values": [{"quantity": "barrier", "definition": "The energy of the saddle less that of the surface before the step.", "eV": {"r²SCAN+rVV10": 2.68, "CCSD(T) on a cluster": 2.92, "HSE06-D3(BJ)": 2.64, "rev-vdW-DF2": 2.5, "RPBE": 2.52, "ωB97M-V": 2.91}, "agreement": "The slab's 4 methods with dispersion span 0.41 eV, or 15% of r²SCAN+rVV10's value.", "zero_point_term_to_add_eV": {"r²SCAN+rVV10": -0.1}}, {"quantity": "reverse barrier", "definition": "The energy of the saddle less that of the path's end.", "eV": {"r²SCAN+rVV10": 0.53, "CCSD(T) on a cluster": 0.74, "HSE06-D3(BJ)": 0.56, "rev-vdW-DF2": 0.64, "RPBE": 0.7, "ωB97M-V": 0.64}, "agreement": "The slab's 4 methods with dispersion span 0.11 eV, or 21% of r²SCAN+rVV10's value.", "zero_point_term_to_add_eV": {"r²SCAN+rVV10": 0.01}}, {"quantity": "reaction energy", "definition": "The energy of the products apart less that of the surface before the step. It's negative where the step releases energy. The surface after is the lowest of 3 relaxed forms.", "eV": {"r²SCAN+rVV10": 2.18, "CCSD(T) on a cluster": 2.23, "HSE06-D3(BJ)": 2.15, "rev-vdW-DF2": 1.91, "RPBE": 1.8, "ωB97M-V": 2.35}, "agreement": "The slab's 4 methods with dispersion agree on the sign, and span 0.44 eV, or 20% of r²SCAN+rVV10's value. RPBE, without dispersion, has the same sign as r²SCAN+rVV10.", "zero_point_term_to_add_eV": {"r²SCAN+rVV10": -0.16}}, {"quantity": "reaction energy before anything leaves", "definition": "The energy of the path's end less that of the surface before the step.", "eV": {"r²SCAN+rVV10": 2.14, "CCSD(T) on a cluster": 2.18, "HSE06-D3(BJ)": 2.08, "rev-vdW-DF2": 1.86, "RPBE": 1.82, "ωB97M-V": 2.27}, "agreement": "The slab's 4 methods with dispersion agree on the sign, and span 0.41 eV, or 19% of r²SCAN+rVV10's value. RPBE, without dispersion, has the same sign as r²SCAN+rVV10.", "zero_point_term_to_add_eV": {"r²SCAN+rVV10": -0.11}}, {"quantity": "desorption energy of what leaves", "definition": "The energy of the products apart less that of the path's end. It includes the surface's relaxation afterwards, and no barrier to it was searched for.", "eV": {"r²SCAN+rVV10": 0.04, "CCSD(T) on a cluster": 0.04, "HSE06-D3(BJ)": 0.08, "rev-vdW-DF2": 0.05, "RPBE": -0.02, "ωB97M-V": 0.08}, "agreement": "The slab's 4 methods with dispersion agree on the sign, and span 0.04 eV.", "zero_point_term_to_add_eV": {"r²SCAN+rVV10": -0.05}}], "rate_constants": {"about": "log₁₀ of rates in s⁻¹ over one saddle at one site, by harmonic transition-state theory. Each takes its method's energies, and r²SCAN+rVV10's quantum vibrations of the atoms that the zero-point terms cover, with those under 50 cm⁻¹ raised to that. The spread is that of the methods with dispersion. It isn't the whole error, since tunnelling, other paths, anharmonic motion and the other atoms' entropy are left out. None is given where a barrier is too low for the theory, or from a molecule that the method binds by under 3kT. They haven't been checked against measurements, and aren't rates of growth or etching.", "tables": [{"of": "From the surface before the step over the saddle.", "rates": [{"celsius": 400, "log10_per_second": {"r²SCAN+rVV10": -6.1, "CCSD(T) on a cluster": -8.0, "HSE06-D3(BJ)": -5.8, "rev-vdW-DF2": -4.8, "RPBE": -4.9, "ωB97M-V": -7.9}, "spread_in_decades": 3.2}, {"celsius": 600, "log10_per_second": {"r²SCAN+rVV10": -1.6, "CCSD(T) on a cluster": -3.1, "HSE06-D3(BJ)": -1.4, "rev-vdW-DF2": -0.6, "RPBE": -0.7, "ωB97M-V": -3.0}, "spread_in_decades": 2.5}, {"celsius": 800, "log10_per_second": {"r²SCAN+rVV10": 1.2, "CCSD(T) on a cluster": 0.0, "HSE06-D3(BJ)": 1.4, "rev-vdW-DF2": 2.0, "RPBE": 1.9, "ωB97M-V": 0.1}, "spread_in_decades": 2.0}, {"celsius": 1000, "log10_per_second": {"r²SCAN+rVV10": 3.1, "CCSD(T) on a cluster": 2.2, "HSE06-D3(BJ)": 3.3, "rev-vdW-DF2": 3.8, "RPBE": 3.8, "ωB97M-V": 2.2}, "spread_in_decades": 1.6}]}]}, "states": {"about": "All of these are r²SCAN+rVV10's, unless a key names another method. An atom's number is its place in the cell, and a bonded neighbour is any atom within about 1.3 times the sum of the covalent radii, which at a saddle can be a mere contact. Energies count from the surface before the step, with any arriving gas far away. An imaginary wavenumber is from DFT's curvature along a direction that the optimiser's model gave, so its size is a lower limit. Stiff vibrations are the harmonic ones above 1300 cm⁻¹, of the atoms around the reacting bonds alone. Bader's charges are left out where their basins were doubtful, and on a slab with covalent bonds between like atoms, where their signs can mislead. Löwdin's are on another scale, and are too positive by the electrons that their orbitals miss, as their mean shows. A slab's gap and edges are those of the whole thin slab at its k-points, surface states and underside included, so they aren't the material's own. Those points omit Γ, so they can overstate even the slab's gap, and serve only to compare states. Where a molecule has no bound empty level, its LUMO is a state of its box. The dipole is the whole cell's, and is positive where its positive end is on top.", "in_order": [{"state": "the surface before the step", "is": "a minimum", "energy_eV": 0.0, "lengths_Å": {"H159–H160": 3.47, "Si11–H159": 1.49, "Si12–H160": 1.49, "Si11–H160": 3.25}, "stiff_vibrations_per_cm": [2154, 2161], "bonded_neighbours_Å": {"Si11": "H159 1.49, Si27 2.35, Si12 2.41, Ge23 2.39", "Si12": "H160 1.49, Si28 2.36, Si24 2.36, Si11 2.41", "H159": "Si11 1.49", "H160": "Si12 1.49"}, "loewdin_charges_e": {"Si11": 0.17, "Si12": 0.15, "H159": -0.04, "H160": -0.04, "mean of all atoms": 0.04}, "gap_eV": {"r²SCAN+rVV10": 1.92, "HSE06-D3(BJ)": 2.35}, "band_edges_from_the_vacuum_eV": {"r²SCAN+rVV10": {"highest_filled": -5.28, "lowest_empty": -3.36}, "HSE06-D3(BJ)": {"highest_filled": -5.51, "lowest_empty": -3.15}}, "dipole_e_Å": 0.21}, {"state": "the path's start", "is": "a minimum", "energy_eV": 0.0, "lengths_Å": {"H159–H160": 3.47, "Si11–H159": 1.49, "Si12–H160": 1.49, "Si11–H160": 3.25}}, {"state": "the saddle", "is": "a saddle", "energy_eV": 2.68, "lengths_Å": {"H159–H160": 0.96, "Si11–H159": 1.69, "Si12–H160": 2.12, "Si11–H160": 1.73}, "angles_deg": {"Si11–H159–H160": 76, "Si12–H160–H159": 148}, "imaginary_wavenumber_per_cm": 845, "stiff_vibrations_per_cm": [1455, 1883], "bonded_neighbours_Å": {"Si11": "H159 1.69, H160 1.73, Si27 2.34, Si12 2.41, Ge23 2.38", "Si12": "Si28 2.39, Si24 2.39, Si11 2.41", "H159": "H160 0.96, Si11 1.69", "H160": "H159 0.96, Si11 1.73"}, "loewdin_charges_e": {"Si11": 0.27, "Si12": -0.23, "H159": 0.05, "H160": 0.15, "mean of all atoms": 0.04}, "gap_eV": {"r²SCAN+rVV10": 1.68, "HSE06-D3(BJ)": 2.07}, "dipole_e_Å": 0.24}, {"state": "the path's end", "is": "a minimum", "energy_eV": 2.14, "lengths_Å": {"H159–H160": 0.74, "Si11–H159": 3.23, "Si12–H160": 4.06, "Si11–H160": 3.09}, "stiff_vibrations_per_cm": [4384], "bonded_neighbours_Å": {"Si11": "Si12 2.30, Si27 2.33, Ge23 2.37", "Si12": "Si11 2.30, Si28 2.38, Si24 2.39", "H159": "H160 0.74", "H160": "H159 0.74"}, "loewdin_charges_e": {"Si11": 0.24, "Si12": -0.15, "H159": 0.04, "H160": 0.04, "mean of all atoms": 0.04}, "gap_eV": {"r²SCAN+rVV10": 1.27, "HSE06-D3(BJ)": 1.66}, "dipole_e_Å": 0.17}, {"state": "the surface after the step", "is": "a minimum", "bonded_neighbours_Å": {"Si11": "Si12 2.29, Si27 2.32, Ge23 2.36", "Si12": "Si11 2.29, Si28 2.38, Si24 2.38"}, "loewdin_charges_e": {"Si11": 0.23, "Si12": -0.14, "mean of all atoms": 0.04}, "gap_eV": {"r²SCAN+rVV10": 1.22, "HSE06-D3(BJ)": 1.59}, "band_edges_from_the_vacuum_eV": {"r²SCAN+rVV10": {"highest_filled": -5.11, "lowest_empty": -3.9}, "HSE06-D3(BJ)": {"highest_filled": -5.29, "lowest_empty": -3.69}}, "dipole_e_Å": 0.15}, {"state": "the leaving gas", "is": "a molecule of H₂", "lengths_Å": {"H159–H160": 0.74}, "stiff_vibrations_per_cm": [4429], "bonded_neighbours_Å": {"H159": "H160 0.74", "H160": "H159 0.74"}, "loewdin_charges_e": {"H159": 0.04, "H160": 0.04, "mean of all atoms": 0.04}, "homo_lumo_gap_eV": {"r²SCAN+rVV10": 10.91, "HSE06-D3(BJ)": 11.49}}]}, "structures": {"about": "Positions in Å of the reacting groups and the atoms that hold them, with the vacuum along +z. The slab is periodic in its plane, so two bonded atoms may be printed a cell apart. The minima and saddles are r²SCAN+rVV10's.", "the path's start": "Si11 8.54 7.82 15.10; Si12 10.95 7.78 15.07; Ge23 7.89 5.86 13.90; Si24 11.53 5.82 13.87; Si27 7.92 9.72 13.86; Si28 11.54 9.71 13.85; H159 8.02 7.84 16.50; H160 11.49 7.79 16.46", "the saddle": "Si11 8.74 7.81 14.77; Si12 11.10 7.78 15.29; Ge23 7.88 5.78 13.87; Si24 11.52 5.88 13.90; Si27 7.92 9.78 13.83; Si28 11.53 9.65 13.88; H159 8.33 7.85 16.41; H160 9.29 7.84 16.41", "the path's end": "Si11 8.88 7.81 14.65; Si12 11.10 7.78 15.28; Ge23 7.87 5.80 13.91; Si24 11.52 5.87 13.91; Si27 7.92 9.76 13.85; Si28 11.53 9.66 13.88; H159 7.02 8.09 17.27; H160 7.72 8.11 17.51"}, "run_times": ["relaxations with the learned potential PET-MAD and D3(BJ) (160 atoms): 34 s on 8 vCPUs (AMD EPYC).", "search for the step's paths with the learned potential PET-MAD and D3(BJ) (160 atoms): 835 s on 16 vCPUs (AMD EPYC).", "r²SCAN+rVV10 relaxation in our DFT code, with the learned potential PET-MAD choosing the steps, 4 runs (158 to 160 atoms): 86 to 116 s each on 16 vCPUs (AMD EPYC, Intel Xeon).", "r²SCAN+rVV10 single point in our DFT code, with a search for lower electronic states, 8 runs (158 to 160 atoms): 182 to 468 s each on 16 vCPUs (AMD EPYC).", "r²SCAN+rVV10 search for saddles and their ends in our DFT code, with the learned potential PET-MAD choosing the steps (160 atoms): 3,263 s on 16 vCPUs (AMD EPYC).", "r²SCAN+rVV10 relaxation of a molecule in our DFT code, with the learned potential PET-MAD choosing the steps (2 atoms): 31 s on 8 vCPUs (Intel Xeon).", "r²SCAN+rVV10 single point of a molecule in our DFT code, with a search for lower electronic states (2 atoms): 43 s on 8 vCPUs (Intel Xeon).", "rev-vdW-DF2 single point of a molecule in our DFT code, with a search for lower electronic states (2 atoms): 35 s on 8 vCPUs (Intel Xeon).", "RPBE single point of a molecule in our DFT code, with a search for lower electronic states (2 atoms): 16 s on 8 vCPUs (Intel Xeon).", "HSE06-D3(BJ) single point of a molecule in our DFT code, with a search for lower electronic states (2 atoms): 28 s on 8 vCPUs (Intel Xeon).", "ωB97M-V single point of a molecule in our DFT code, with a search for lower electronic states (2 atoms): 73 s on 8 vCPUs (Intel Xeon).", "rev-vdW-DF2 single point in our DFT code, with a search for lower electronic states (160 atoms): 130 s on 16 vCPUs (AMD EPYC).", "RPBE single point in our DFT code, with a search for lower electronic states (160 atoms): 110 s on 16 vCPUs (AMD EPYC).", "HSE06-D3(BJ) single point in our DFT code, with a search for lower electronic states (160 atoms): 31 s on one H200.", "ωB97M-V single point in our DFT code, with a search for lower electronic states (160 atoms): 84 s on one H200.", "rev-vdW-DF2 single points on 3 structures in our DFT code, with a search for lower electronic states (160 atoms): 390 s on 16 vCPUs (AMD EPYC).", "RPBE single points on 3 structures in our DFT code, with a search for lower electronic states (160 atoms): 268 s on 16 vCPUs (AMD EPYC).", "HSE06-D3(BJ) single points on 3 structures in our DFT code, with a search for lower electronic states (160 atoms): 71 s on one H200.", "ωB97M-V single points on 3 structures in our DFT code, with a search for lower electronic states (160 atoms): 210 s on one H200.", "r²SCAN+rVV10 force constants by finite differences in our DFT code, 4 runs (158 to 160 atoms): 655 to 898 s each on 16 vCPUs (AMD EPYC).", "r²SCAN+rVV10 force constants by finite differences in our DFT code (2 atoms): 63 s on 8 vCPUs (Intel Xeon).", "single points of a molecule or a capped cluster in HSE06-D3(BJ), ωB97M-V, r²SCAN+rVV10, in a triple-zeta basis, in our DFT code, 5 runs (2 to 23 atoms): 7 to 77 s each on 8 vCPUs (Intel Xeon).", "CCSD(T) of a molecule or a capped cluster in a triple-zeta basis, with MP2 in a quadruple-zeta one, in our DFT code, 4 runs (21 to 23 atoms): 134 to 265 s each on 32 vCPUs (AMD EPYC, Intel Xeon).", "CCSD(T) of a molecule or a capped cluster in a triple-zeta basis, with MP2 in a quadruple-zeta one, in our DFT code (2 atoms): 8 s on 8 vCPUs (Intel Xeon)."]}